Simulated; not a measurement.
{"formula": "FeHCl4", "space_group": "P2_1/m", "property": "electric field gradients and quadrupole couplings", "method": {"name": "r²SCAN+U+rVV10 (U = 2.5 eV on Fe)", "program": "dft", "known_error": "In our tests on 74 crystals, none a known magnet or with a U, 83 quadrupole couplings lay typically 10% from the measured ones, but small ones can be far off, and in four salts with nearly degenerate d orbitals Fe's Mössbauer splittings were mostly 1.6 to 3 times too large."}, "notes": ["The gradients are for atoms at rest. Vzz is the tensor's principal value of largest size. A coupling is the size of eQVzz/h, for the isotope's tabulated quadrupole moment Q (Stone, IAEA, INDC(NDS)-0833, 2021). A site's number counts its element's sites in the structure's order.", "The gradients are those of the magnetic state, whose order, uneven filling of the orbitals or slight distortion can give a site a gradient or an asymmetry that the structure's symmetry forbids. Where it makes a site's atoms differ, the largest is given. An NQR line leaves out the hyperfine field of that order, which would split it.", "Our tests had no ²H.", "The remaining notes are on the crystal's structure and ground state.", "In our tests on five chlorides and bromides, the gap in r²SCAN with a U was up to 1.5 eV too narrow.", "r²SCAN+U+rVV10 can choose the wrong magnetic order, or give one to a crystal that really has none."], "caution": "The crystal's structure or ground state is in some doubt; see the notes after the results.", "structure": {"cell": {"a": 3.697, "b": 9.493, "c": 8.747, "beta": 100.32}, "sites": [["Fe", "2e", -0.0268, 0.25, 0.4329], ["H", "2e", 0.0151, 0.25, 1.043], ["Cl", "2e", 0.2564, 0.25, 0.9536], ["Cl", "2e", 0.5411, 0.25, 0.5927], ["Cl", "4f", -0.0843, 0.064, 0.2911]], "relaxed_in": "r²SCAN+U+rVV10 (U = 2.5 eV on Fe)", "starting_structure": "a calculated one from the Alexandria database"}, "values": {"sites": {"Fe": {"Vzz_1e21_V_per_m2": -7.05, "asymmetry": 0.69}, "H": {"Vzz_1e21_V_per_m2": 2.54, "asymmetry": 0.02, "isotope": "2H", "quadrupole_coupling_size_MHz": 0.175, "highest_NQR_line_MHz": 0.132}, "Cl1": {"Vzz_1e21_V_per_m2": 31.4, "asymmetry": 0.06, "Vzz_axis": "towards a neighbouring H", "isotope": "35Cl", "quadrupole_coupling_size_MHz": 62.0, "highest_NQR_line_MHz": 31.0}, "Cl2": {"Vzz_1e21_V_per_m2": -11.6, "asymmetry": 0.7, "Vzz_axis": "along b", "isotope": "35Cl", "quadrupole_coupling_size_MHz": 23.0, "highest_NQR_line_MHz": 12.4}, "Cl3": {"Vzz_1e21_V_per_m2": 9.44, "asymmetry": 0.11, "Vzz_axis": "towards a neighbouring Fe", "isotope": "35Cl", "quadrupole_coupling_size_MHz": 18.6, "highest_NQR_line_MHz": 9.34}}}, "ground_state": {"method": "r²SCAN+U+rVV10", "program": "dft", "energy_above_hull_meV_per_atom": 83, "magnetic_order": "antiferromagnetic"}, "notes_on_the_results": {"notes": ["By Löwdin's projections, Cl1's p orbital along the axis of Vzz holds 1.39 electrons, and the two across it 1.98 each on average; Cl2's p orbital along the axis of Vzz holds 1.93 electrons, and the two across it 1.78 each on average; Cl3's p orbital along the axis of Vzz holds 1.72 electrons, and the two across it 1.88 each on average. These counts move charge from anions to cations, so they compare only between sites with like neighbours, and to about 0.03 electron. In our tests such counts followed large changes of a gradient, but not always those of about 10%.", "The remaining notes are on the crystal's structure and ground state.", "The crystal's relaxation moved far from the starting structure."]}, "run_times": {"this_property": ["r²SCAN+U+rVV10 single point with electric field gradients (24 atoms, 72 k-points, spin-polarised): 54 s on 16 vCPUs (Intel Xeon).", "r²SCAN+U+rVV10 single point (24 atoms, 72 k-points, spin-polarised): 38 s on 16 vCPUs (Intel Xeon).", "Together these used 25 vCPU-minutes."]}}